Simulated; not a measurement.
{"formula": "MgCdTe2", "space_group": "Cm", "property": "electronic permittivity and Born charges", "method": {"name": "HSE06 perturbation theory, with the ions held, on the structure from r²SCAN+rVV10", "program": "dft", "known_error": "In our tests of HSE06 on 19 crystals without moments, the electronic permittivity was typically 2% from the measured one, and at worst 35% too low."}, "notes": ["Those differ slightly, which adds to the error of any difference between the runs, and can by itself fail a check.", "The indices and the reflectance, at normal incidence, hold well below the gap and above the vibrations, and the polarisability is by Clausius and Mossotti's relation. A single permittivity is a mean over directions, and the single index and the reflectance follow from the mean electronic permittivity. The principal indices are listed lowest first, and the birefringence is their spread.", "Tensors have x along a and y in the plane of a and b, and a Born tensor is that of the atom at its site's listed position, with a row for each direction of the field. An element's sites are numbered in the structure's order.", "The structure's stability wasn't tested in HSE06.", "The values leave out spin–orbit coupling.", "The remaining notes are on the crystal's structure and ground state.", "The gap in r²SCAN+rVV10 is typically 20 to 30% too narrow, by our tests.", "With spin–orbit coupling a gap in r²SCAN+rVV10 is usually too narrow, so it needn't be nearer the real one than the gap without."], "caution": "Some of these results are doubtful; see the notes after them.", "structure": {"cell": {"a": 15.197, "b": 4.586, "c": 7.92, "beta": 100.07}, "sites": [["Mg", "2a", 0, 0, 0], ["Mg", "2a", 0.2507, 0, 0.7508], ["Cd", "2a", 0.5011, 0, 0.5003], ["Cd", "2a", 0.7504, 0, 0.2471], ["Te", "2a", 0.065, 0, 0.6922], ["Te", "2a", 0.3123, 0, 0.4398], ["Te", "2a", 0.5613, 0, 0.1826], ["Te", "2a", 0.814, 0, 0.9322]], "relaxed_in": "r²SCAN+rVV10", "starting_structure": "a calculated one from the Alexandria database"}, "values": {"electronic_permittivity": 5.89, "refractive_index": 2.43, "principal_refractive_indices": [2.422, 2.424, 2.435], "birefringence": 0.012, "reflectance_below_the_gap": 0.173, "electronic_polarisability_Å3_per_formula_unit": 20.1, "electronic_permittivity_tensor": [[5.88, 0, 0], [0, 5.93, 0], [0, 0, 5.87]], "born_charges_e": [{"site": "Mg1", "mean": 1.94, "tensor": [[1.91, 0, 0.17], [0, 1.9, 0], [-0.1, 0, 2.01]]}, {"site": "Mg2", "mean": 1.94, "tensor": [[1.95, 0, -0.13], [0, 1.86, 0], [0.12, 0, 2.02]]}, {"site": "Cd1", "mean": 2.15, "tensor": [[2.17, 0, -0.16], [0, 2.19, 0], [0.09, 0, 2.07]]}, {"site": "Cd2", "mean": 2.15, "tensor": [[2.14, 0, 0.12], [0, 2.23, 0], [-0.11, 0, 2.07]]}, {"site": "Te1", "mean": -2.08, "tensor": [[-2.01, 0, 0.02], [0, -2.15, 0], [-0.04, 0, -2.06]]}, {"site": "Te2", "mean": -2.06, "tensor": [[-2.03, 0, 0.01], [0, -2.13, 0], [0, 0, -2.01]]}, {"site": "Te3", "mean": -2.02, "tensor": [[-2.08, 0, -0.02], [0, -1.94, 0], [0.03, 0, -2.03]]}, {"site": "Te4", "mean": -2.03, "tensor": [[-2.05, 0, -0.01], [0, -1.96, 0], [0.01, 0, -2.08]]}]}, "ground_state": {"method": "r²SCAN+rVV10", "program": "dft", "energy_above_hull_meV_per_atom": 2, "magnetic_order": "none"}, "notes_on_the_results": {"notes": ["The field's k-mesh was a little too coarse. So HSE06's response is corrected by two thirds of the change that r²SCAN shows from that mesh to a converged one, since HSE06's electronic permittivity changed by about that share in our tests. Uncorrected, the mean electronic permittivity is 5.83."]}, "run_times": {"this_property": ["HSE06 single point (8 atoms, 16 k-points): 16 s on 16 vCPUs (AMD EPYC).", "HSE06 DFPT permittivity and Born charges with their ground state (8 atoms, 16 k-points): 9.6 min on 16 vCPUs (Intel Xeon).", "HSE06 DFPT permittivity and Born charges with their ground state (8 atoms, 72 k-points): 21 min on 32 vCPUs (AMD EPYC).", "r²SCAN DFPT permittivity and Born charges with their ground state (8 atoms, 16 k-points): 88 s on 4 vCPUs (AMD EPYC).", "r²SCAN DFPT permittivity and Born charges with their ground state (8 atoms, 72 k-points): 2.5 min on 16 vCPUs (AMD EPYC).", "r²SCAN DFPT permittivity and Born charges with their ground state (8 atoms, 72 k-points, further k-points of its own for the field's response): 49 s on 16 vCPUs (AMD EPYC).", "Together these used 15 vCPU-hours."]}}